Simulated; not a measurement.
{"formula": "LaZnAl", "space_group": "Pnma", "property": "orbital make-up of the electronic states", "method": {"name": "r²SCAN, with Löwdin's projections of the states", "program": "our DFT code", "known_error": "In our tests on 61 crystals, our DFT code and VASP agreed within 0.05 eV on a centre and 1 point on a share nine times in ten, but another choice of orbitals often changes a share by 10 to 60% of itself, and typically moves a centre by 0.1 eV, or by 0.3 for an early metal's d and 0.7 for a metal's p."}, "notes": ["Our DFT code projects the states on free atoms' orbitals, made orthogonal by Löwdin's method, and our own script averages over energy, so counts and shares are approximate.", "A shell's centre is the mean energy of the middle 80% of its filled states, over all its element's atoms, and its marks are the means around their 10% and 90% points. Its count includes its share of the bonds, so a formally empty shell has one too.", "In our tests against measurement (in arXiv:1505.05245 and arXiv:2007.11150), r²SCAN put the d states of Zn and Cd 1.6 to 3.2 eV too high.", "Energies are from the Fermi level, and states are counted down to −12 eV, or −17 for La 5d, Zn 3d and Al 3p. A shell may have gaps between its marks, so its centre is a mean and needn't be a level. Weight in a distant band can pull a mark far out, and the centre too.", "Densities of states are of both spins, and are converged to about 5%, except beside narrow peaks and in dips. Those at the Fermi level are averaged over about 0.1 eV, so beside a steep edge they take in its tail.", "The rest of the states lies in shells that aren't named, such as most elements' outer s, or in no orbital, as between the atoms. Most metals' empty p shells aren't projected on, so their neighbours' counts and shares take in part of that weight.", "The d shell of La is wide enough to take in part of the neighbours' states, so its weight in the filled states and at the Fermi level can be too high.", "The f shell of La is empty in the free atom, so its count is mixed in from other states, and its weight in the filled states and at the Fermi level depends much on the projection."], "values": {"filled_shells": {"La 5d": {"electrons_per_atom": 2.5, "centre_eV": -2.21, "lower_mark_eV": -5.7, "upper_mark_eV": -0.5}, "La 4f": {"electrons_per_atom": 0.2, "centre_eV": -1.45, "lower_mark_eV": -4.3, "upper_mark_eV": -0.3}, "Zn 3d": {"electrons_per_atom": 9.9, "centre_eV": -7.46, "lower_mark_eV": -7.6, "upper_mark_eV": -7.4}, "Al 3p": {"electrons_per_atom": 2.6, "centre_eV": -2.01, "lower_mark_eV": -5.3, "upper_mark_eV": -0.7}}, "states_at_the_fermi_level_per_eV_per_atom": 0.29, "mean_states_per_eV_per_atom_in_ranges_from_the_fermi_level": {"−1.5 to 0 eV": 0.59, "−0.3 to 0 eV": 0.21, "0 to 0.3 eV": 0.71, "0 to 1.5 eV": 0.73}, "shares_at_the_fermi_level_percent": {"La 5d": 60, "Al 3p": 17, "La 4f": 6, "Zn 3d": 1, "the rest": 15}, "states_at_the_fermi_level_per_eV_per_atom_of_its_element": {"La 5d": 0.53, "La 4f": 0.054, "Zn 3d": 0.009, "Al 3p": 0.15}}, "structure": {"cell": {"a": 7.789, "b": 4.678, "c": 7.568}, "sites": [["La", "4c", 0.0092, 0.25, 0.2048], ["Zn", "4c", 0.3157, 0.25, 0.9176], ["Al", "4c", 0.1886, 0.25, 0.5936]], "relaxed_in": "r²SCAN", "starting_structure": "a calculated one from the Open Quantum Materials Database"}, "ground_state": {"method": "r²SCAN", "program": "our DFT code", "energy_above_hull_meV_per_atom": 0, "magnetic_order": "none"}, "notes_on_the_results": {"notes": ["Within 1.5 eV of the Fermi level the density of states, per eV and atom and averaged over about 0.1 eV, is highest (1.12) at the upper end of that range. Within 1.5 eV of the Fermi level it is lowest (0.20) at −0.10 eV."]}, "run_times": {"this_property": ["Our DFT code, r²SCAN single point with density of states (12 atoms, 200 k-points, 1,134-point k-mesh for the density of states): 23 s on 16 vCPUs (AMD EPYC)."]}}